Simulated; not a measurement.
{"film": "amorphous In–Ga–Zn oxide (In:Ga:Zn = 1:2:1)", "defect": "one added H", "method": "Plane-wave PAW DFT in VASP 6.6.1, with the potentials In_d, Ga_d_GW, Zn, O and H, at 450 eV, in a periodic amorphous cell of about 72 metal atoms, made self-consistent at the one k-point (¼, ¼, ¼). Each run begins with a rough one in PBEsol, which in a charged cell gives a BRMIX warning, as it starts from neutral atoms. Every run is a single point at a structure that r²SCAN relaxed in our DFT code, in a cell that a learned potential had quenched. A defect's structure is a minimum from a search about one site. It needn't be the lowest there, nor its charge the stable one. The cell has one defect for about 100 O, and a uniform background cancels any charge. Its O are matched to the perfect film's by the least movement, which also names any vacant site, and a distance from the defect is from the nearest of that site and its H. r²SCAN and LAK are meta-GGAs, and HSE06 is a screened hybrid. A shift is a core electron's binding energy, as XPS sees it, less its element's mean in the perfect cell. An initial-state shift has no hole, and is that of the depth of r²SCAN's 1s level, for the metals too. A shift with the hole comes from the cost in total energy of taking an electron from one atom's O 1s, In 3d, Ga 2p or Zn 2p shell and out of the cell, while the valence electrons relax, without spin, and the atoms and the other core electrons are held. That cost less the 1s level's depth is set against its mean over eight O, or two atoms of that metal, drawn at random from the perfect cell, and the difference is added to the initial-state shift. A defect's cell is aligned with the perfect one on the levels of the half of the atoms that lie furthest from the defect. The atoms described are any hydroxyl's O, the nearest metal to any H on metal and, where electrons are trapped, the nearby metal or pair of metals whose spheres gain most s electrons in r²SCAN. Beside an H, those must also match the metals that hold the electrons in our DFT code. If that leaves no O or no metal, the most changed one is added, which is that within 4 Å whose 1s level the defect moves most, up or down. In, Ga and Zn count as bonded to O within 2.65, 2.35 and 2.5 Å, and to H within 2.45, 2.2 and 2.25, and H to O within 1.3.", "film's_making": "The film is modelled by 8 cubic, periodic and stoichiometric cells of 171 atoms, with no surface and no hydrogen of their own. A learned potential cooled each from a melt, at 10 K/ps from 1,900 to 700 K, at no pressure. r²SCAN relaxed the cells to zero pressure, though a cube keeps a shear stress of about 1 GPa, and aged them: it put a vacancy (neutral, and +2) or a proton at each O, or a hydride beside each metal atom, relaxed, undid that and relaxed again, and kept any form that was over 0.04 eV lower with no O–O or metal–metal bond. A wider search can still find lower ones. A sputtered or ALD film isn't made so, and its structure may differ.", "known_errors": "An initial-state shift can have the wrong sign beside a defect: in our first 450 or so defects, r²SCAN's hole added 0.4 to 1.0 eV at a hydroxyl, and took 0.3 to 1.0 eV from a metal with trapped electrons, 0.2 ± 0.1 from a hydride's metal and 0.1 ± 0.2 from an O beside a vacancy. Beside a charged defect that was alone, with no free carriers, the shifts would be roughly 0.2 eV higher for each positive charge and lower for each negative one, which can be 100% of them, and that isn't added. The few drawn atoms leave the zero of the shifts with a hole unsure by about 0.04 eV, or 8% of a shift of 0.5 eV. In five defects' cells, a cutoff of 600 eV or four k-points moved r²SCAN's shifts by at most 0.01 eV, or 2% of their mean size. Between gases, such shifts were within about 5% of those of PySCF with all electrons, though each metal had only two or three gases. No larger cell was tried, and no second code has repeated a film.", "lab_check": "Against hydroxyls' measured O 1s shifts in eight crystalline hydroxides and oxyhydroxides, r²SCAN's were 14% (0.16 eV) off on average, mostly too small, which passes our bar of 25%. LAK's and HSE06's were 12% off. In amorphous InGaZnO₄, ZnGa₂O₄ and ZnAl₂O₄, seven separations of O 1s from a metal's line, less the same in that metal's own oxide, were 92% (0.23 eV) off in r²SCAN, which misses that bar, though the sources themselves scatter by 0.1 to 0.3 eV. The shifts of metal–metal bonds in GaSe and InSe had the right sign and were 33% too small, but are too few for a test. No shift at a vacancy or a hydride was checked.", "series": "XPS shifts: added H atoms in amorphous In–Ga–Zn oxide (In:Ga:Zn = 1:2:1)", "cell": {"name": "cell 1, site 132", "atoms_with_no_defect": "In18 Ga36 Zn18 O99", "side_Å": 12.86, "film's_density_g/cm³": 5.66}, "charge": "−1", "hydrogen_is": "H on metal", "atoms_within_4_Å_of_the_defect_or_described_below,_by_their_numbers_in_this_cell,_xyz_in_Å": "H 171: 0.00 0.00 0.00; Ga 20: -0.25 -0.24 1.62; In 4: -1.81 -0.82 -0.76; O 102: -0.16 -1.91 -1.43; O 132: -2.16 0.42 0.98; O 159: 1.66 0.33 1.75; In 5: 1.94 1.47 -0.21; O 74: 0.18 2.60 0.42; O 164: -0.08 -2.10 1.62; O 90: -1.67 1.23 -1.69; Zn 63: -1.67 2.26 -0.04; In 16: 1.07 -2.83 -0.01; O 153: 3.16 -0.23 -0.28; O 100: -0.55 0.60 3.22; O 165: 1.78 1.72 -2.29; Zn 57: -0.27 1.69 -2.91; Ga 28: 3.03 -0.94 1.42; O 127: -2.43 -2.72 0.03; Zn 60: 1.05 1.60 3.15; O 134: 0.37 -0.12 -3.76; O 110: 2.52 -2.67 -1.50", "about_this_form": ["This form came from a search for H on metal, which usually isn't the lowest at this charge: in r²SCAN a hydroxyl beside a metal–metal bond is often lower.", "The film doesn't go back once this defect is undone, so its changes include a lasting rearrangement."], "atoms": [{"line": "O 1s of atom 159", "is": "the most changed O within 4 Å", "neighbours_(and_how_many_O_each_metal_has)": "Ga at 1.89 Å (4 O), Zn at 1.99 Å (4 O), Ga at 1.99 Å (4 O), In at 2.29 Å (5 O)", "from_the_defect_Å": 2.43, "in_the_perfect_film": "Ga at 1.91 Å (4 O), Ga at 1.94 Å (4 O), Zn at 2.08 Å (4 O), In at 2.28 Å (5 O)", "moved_from_there_Å": 0.32, "initial-state_shift_in_r²SCAN_eV": -0.19, "of_which_the_change_from_the_perfect_film_eV": -0.61, "shift_with_the_hole_eV": {"r²SCAN": -0.3, "LAK": -0.34, "HSE06": -0.33}}, {"line": "Ga 2p of atom 20", "is": "the nearest metal to an H on metal", "neighbours": "O at 1.83, 1.87, 1.99 and 2.12 Å; H at 1.65 Å; nearest metal Zn at 2.72 Å", "from_the_defect_Å": 1.65, "in_the_perfect_film": "O at 1.81, 1.82, 1.84 and 1.91 Å; nearest metal Zn at 2.74 Å", "moved_from_there_Å": 0.44, "initial-state_shift_in_r²SCAN_eV": -0.14, "of_which_the_change_from_the_perfect_film_eV": -0.07, "shift_with_the_hole_eV": {"r²SCAN": -0.36, "LAK": -0.35, "HSE06": -0.41}}], "other_atoms_within_4_Å": {"columns": "the atom (and its neighbours), its distance from the defect in Å, its initial-state shift in r²SCAN, and the change in that from the perfect film, in eV", "rows": ["In 4 (5 O and 1 H, was 5 O) 2.13 -0.25 0.14", "O 102 (In3) 2.39 -0.50 -0.36", "O 132 (InGa2Zn) 2.41 0.15 -0.01", "In 5 (5 O and 1 H, was 5 O) 2.44 -0.11 -0.15", "O 74 (InGaZn) 2.64 -0.38 -0.16", "O 164 (InGaZn) 2.65 -0.19 -0.14", "O 90 (InZn3) 2.67 -0.20 -0.08", "Zn 63 (4 O, was 5 O) 2.81 0.19 0.33", "In 16 (5 O) 3.02 0.21 -0.08", "O 153 (In2Ga) 3.18 -0.26 -0.05", "O 100 (GaZn2) 3.32 -0.58 -0.21", "O 165 (InGaZn2) 3.37 -0.16 -0.17", "Zn 57 (5 O, was 4 O) 3.38 -0.31 -0.23", "Ga 28 (4 O) 3.47 -0.15 -0.17", "O 127 (In2Ga) 3.65 -0.49 0.09", "Zn 60 (4 O) 3.69 0.05 -0.27", "O 134 (InGa2Zn) 3.78 -0.23 -0.13", "O 110 (In2Ga) 3.96 -0.32 -0.06"]}, "initial-state_shifts_in_r²SCAN_of_the_cell's_99_O": {"mean_change_from_the_perfect_film_of_the_12_within_4_Å_eV": -0.16, "greatest_eV": {"here": 0.74, "at_the_same_sites_in_the_perfect_film": 0.74}, "number_over_+0.8_eV": {"here": 0, "at_the_same_sites_in_the_perfect_film": 0}}, "rough_addition_to_the_shifts_beside_the_defect_if_it_were_alone,_with_no_background_or_free_carriers,_as_a_point_charge_in_the_film's_calculated_static_permittivity_eV": -0.21, "mean_seconds_for_one_hole_on_16_vCPUs,_with_the_last_two_starting_from_r²SCAN's_orbitals": {"the start in PBEsol": 277, "r²SCAN": 415, "LAK": 458, "HSE06": 2772}, "run_times": ["r²SCAN ground state, with core levels and field gradients, in VASP, 2 runs (171 to 172 atoms): 694 to 909 s each on 16 vCPUs (AMD EPYC, Intel Xeon).", "single points with a core hole in r²SCAN, then LAK, then HSE06, in VASP, 2 runs (172 atoms): 3,748 to 4,097 s each on 16 vCPUs (AMD EPYC, Intel Xeon).", "LAK ground state, with core levels and field gradients, in VASP (172 atoms): 899 s on 16 vCPUs (Intel Xeon).", "HSE06 ground state, with core levels and field gradients, in VASP (172 atoms): 4,602 s on 16 vCPUs (Intel Xeon)."]}